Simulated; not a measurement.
{"formula": "Be2Si2As3P", "space_group": "C2", "property": "quasiparticle band gap", "method": {"name": "G₀W₀ from r²SCAN, without phonons or spin–orbit coupling, but for the values that name the coupling", "program": "dft", "known_error": "In our tests on 44 semiconductors without heavy atoms, none an oxide, G₀W₀ from r²SCAN missed the measured band gap by 0.15 eV on average, and was more often too wide."}, "notes": ["For the gap with spin–orbit coupling, each band edge is moved as the coupling moves it in r²SCAN.", "The DFT code gives the quasiparticle levels, and our own scripts extrapolate them in plane waves and k-points and interpolate them onto a denser mesh of k-points.", "Coordinates of k are in the reciprocal axes of the conventional cell."], "caution": "Some of these results are doubtful; see the notes after them.", "structure": {"cell": {"a": 11.766, "b": 5.283, "c": 5.275, "beta": 116.52}, "sites": [["Be", "4c", 0.1219, 0, 0.8638], ["Si", "4c", 0.1232, 0.5138, 0.379], ["As", "2a", 0, 0.2419, 0], ["As", "4c", 0.25, 0.2577, 0.7682], ["P", "2b", 0, 0.7697, 0.5]], "relaxed_in": "r²SCAN", "starting_structure": "a calculated one from the Open Quantum Materials Database"}, "values": {"band_gap_eV": 1.88, "gap_type": "indirect", "valence_top_at": "Γ", "conduction_bottom_at": "zone-boundary point k = (1, 0, 0)", "least_direct_gap_eV": 1.95, "least_direct_gap_at": "Γ", "numerical_error_eV": 0.06, "quasiparticle_weight_at_valence_top": 0.79, "quasiparticle_weight_at_conduction_bottom": 0.8, "gap_between_the_same_states_in_r²SCAN_eV": 1.26, "gap_between_the_same_states_with_bare_exchange_eV": 6.4, "band_gap_with_spin_orbit_eV": 1.81, "least_direct_gap_with_spin_orbit_eV": 1.88}, "ground_state": {"method": "r²SCAN", "program": "dft", "energy_above_hull_meV_per_atom": 4, "band_gap_eV": 1.26, "magnetic_order": "none"}, "notes_on_the_results": {"notes": ["Those differ slightly, which adds to the error of any difference between the runs, and can by itself fail a check.", "On 100 k-points, with the screening and the empty bands cut off at 100 eV, G₀W₀'s gap is an unconverged 1.66 eV. Extrapolating the mesh, from 32 and 100 points, changes that by +0.01 eV. Extrapolating the basis, by runs with harder PAW files and cutoffs of up to 260 eV on a coarser mesh, and by a remainder that is fitted to higher cutoffs in small cells, changes it by +0.21 eV. The numerical error is about ±0.06 eV, mostly from the basis."]}, "run_times": {"this_property": ["G₀W₀@r²SCAN quasiparticle energies with their ground state, 2 runs (8 atoms, 364 bands, 100 eV screening cutoff): 13 s (8 k-points) and 33 s (32 k-points) on 4 vCPUs (AMD EPYC).", "G₀W₀@r²SCAN quasiparticle energies with their ground state (8 atoms, 100 k-points, 364 bands, 100 eV screening cutoff): 41 s on 16 vCPUs (AMD EPYC).", "G₀W₀@r²SCAN quasiparticle energies with their ground state, 2 runs (8 atoms, 8 k-points): 87 s (391 bands, 105 eV screening cutoff) and 3.7 min (739 bands, 165 eV screening cutoff) on 4 vCPUs (AMD EPYC).", "G₀W₀@r²SCAN quasiparticle energies with their ground state (8 atoms, 8 k-points, 1,430 bands, 260 eV screening cutoff): 8.2 min on 16 vCPUs (AMD EPYC).", "r²SCAN single point with band energies, 2 runs (8 atoms, 60 k-points): 6 s (bands at 35 k-points) and 8 s (bands at 1 k-point) on 4 vCPUs (AMD EPYC).", "r²SCAN+SOC single point with band energies (8 atoms, 60 k-points, with a search for the band edges over many further k-points): 13 s on 16 vCPUs (AMD EPYC).", "Together these used 2.8 vCPU-hours."]}}